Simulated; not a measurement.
{"formula": "Mo3Si", "space_group": "Pm-3n", "property": "relaxed structure and ground state", "method": {"name": "PBEsol", "program": "dft", "in_general": "The crystal is relaxed with density functional theory in a plane-wave PAW code, using PBEsol, a GGA functional, with spin. DFT starts from a learned potential's guess (PET-MAD or PET-OMat) where that lies near the starting structure, and from the starting structure too where the guess goes far. A few collinear magnetic orders are tried wherever a moment survives, and the relaxation keeps the starting symmetry unless such an order lowers it. All this is at 0 K, for perfectly ordered crystals, without zero-point energy, spin–orbit coupling, a Hubbard U or long-range dispersion forces."}, "structure": {"cell": {"a": 4.861}, "sites": [["Mo", "6c", 0.25, 0, 0.5], ["Si", "2a", 0, 0, 0]], "relaxed_in": "PBEsol", "starting_structure": "a measured one from the Crystallography Open Database", "before_relaxation": {"space_group": "Pm-3n", "cell": {"a": 4.889}, "sites": [["Mo", "6c", 0.25, 0, 0.5], ["Si", "2a", 0, 0, 0]]}}, "values": {"volume_Å3_per_atom": 14.36, "density_g_per_cm3": 9.13, "formation_energy_eV_per_atom": -0.37, "band_gap_eV": 0.0, "magnetic_order": "none"}, "measured": ["Measured at an unlisted temperature: a = 4.889 Å (Dopovidi Akademii Nauk Ukrains'koi RSR, Seriya A: Fiziko-Tekhnichni ta Matematichni Nauki, page 553, 1970; COD 1539541). The relaxed volume is 1.7% smaller."], "notes_on_the_results": {"notes": ["Relaxed Mo₃Si: space group Pm-3n, 8 atoms in the primitive cell, 14.36 Å³ per atom, 9.13 g/cm³", "Neighbours: Mo has 10 Mo (2 at 2.43 and 8 at 2.98 Å) and 4 Si at 2.72 Å. Si has 12 Mo at 2.72 Å [icosahedron].", "Formation energy: −0.370 eV per atom, from bcc Mo (space group Im-3m) and Si (space group Fd-3m).", "Magnetism: no moments. No lower state came from starting with parallel spins.", "Band gap (PBEsol): none, so it is a metal. The density of states at the Fermi level, averaged over about 0.1 eV, is 0.45 per eV per atom."]}, "run_times": {"this_calculation": ["PBEsol single point, 5 runs (8 atoms): from 4 s (5×5×5 k-mesh, spin-polarised) to 11 s (7×7×7 k-mesh, spin-polarised, light settings) on 4 vCPUs (Intel Xeon), summing to 29 s.", "PBEsol relaxation (8 atoms, 500 k-points, 4 steps): 7 s on 4 vCPUs (Intel Xeon).", "PBEsol single point with band energies (8 atoms, 500 k-points, bands at 85 k-points): 28 s on 4 vCPUs (Intel Xeon).", "Together these used 4.3 vCPU-minutes."]}}